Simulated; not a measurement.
{"formula": "ZnTaO3", "space_group": "P-1", "property": "vacancy", "of": {"defect": "Zn vacancy", "charge": 0}, "method": {"name": "r²SCAN supercell, relaxed in a fixed cell", "program": "dft", "known_error": "In 25 pure metals the vacancy's energy was 0.3 eV from the measured one on average and up to 1.1 eV off, and five vacancies other than O's in compounds with a gap were 0.2 to 1.1 eV too low; no alloy or metallic compound was checked, and of magnetic compounds only two oxides, whose O vacancies were 0.3 and 0.9 eV too high."}, "notes": ["Only the neutral defect was calculated, though in a crystal with a gap a charged one may cost less.", "The values leave out spin–orbit coupling.", "The remaining notes are on the crystal's structure and ground state.", "The gap of an oxide of Zn, Cd, In or tetravalent Sn in r²SCAN is often half the real one."], "values": {"formation_energy_with_its_atom_put_in_its_element_eV": null, "element_as": null, "change_of_net_moment_muB": null}, "structure": {"cell": {"a": 3.841, "b": 3.895, "c": 9.362, "alpha": 89.49, "beta": 78.11, "gamma": 87.16}, "sites": [["Zn", "2i", 0.223, 0.2854, 0.0046], ["Ta", "2i", 0.3246, 0.9655, 0.3519], ["O", "2i", 0.2027, 0.0055, 0.5926], ["O", "2i", 0.3285, 0.4876, 0.3537], ["O", "2i", 0.4244, 0.9919, 0.1449]], "relaxed_in": "r²SCAN", "starting_structure": "a calculated one from the Alexandria database"}, "ground_state": {"method": "r²SCAN", "program": "dft", "energy_above_hull_meV_per_atom": 122, "magnetic_order": "none"}, "notes_on_the_results": {"notes": ["Its energy isn't settled. Of the 44 atoms over 5.1 Å away, it moves 6 by more than the 0.5 Å that is allowed. The largest such move is Zn's 1.29 Å, so the supercell may be too small for it, or the crystal unstable. The crystal itself has a lower form, into which the defect lets it relax. With the atom put back, the supercell of 80 atoms relaxes to 9 meV per atom under the crystal, or 0.73 eV in all. There Zn has moved furthest, by 1.06 Å, and to within 0.1 Å the space group is P-1. In a supercell of 80 atoms that repeats every 10.8 Å, the calculation gave 0.35 eV for the vacancy, against hcp Zn (space group P6_3/mmc). The vacancy is set against the supercell relaxed without it, which lies 0.73 eV under the undistorted crystal. A lone vacancy's energy in this crystal may be very different, so nothing here counts as a value. A learned potential (PET-OMat) finds the crystal itself ready to distort, as DFT does, so DFT started from the undistorted crystal. There was no general search for other minima, and one may be lower. A further starting structure for DFT had a new bond between two of the vacancy's anions. That gave the lowest form, though those anions moved apart again. Its lead over the other forms may include the crystal's own gain."]}, "run_times": {"this_property": ["The learned potential PET-OMat, relaxations of a supercell with a vacancy (79 atoms, 1 defect position): 2.7 min on 16 vCPUs (AMD EPYC).", "r²SCAN relaxation in a fixed cell, 2 runs (79 atoms, 8 k-points): 69 s (20 steps) and 2.1 min (15 steps) on 16 vCPUs.", "r²SCAN relaxation in a fixed cell (80 atoms, 8 k-points, 8 steps): 6 s on one H100 GPU.", "r²SCAN single point, 4 runs: from 29 s (79 atoms, 8 k-points, spin-polarised) to 99 s (80 atoms, 3×3×3 k-mesh) on 16 vCPUs, summing to 3.9 min.", "r²SCAN single point (79 atoms, 8 k-points, spin-polarised): 5 s on one H100 GPU.", "r²SCAN single point, 4 runs: from 5 s (10 atoms, 64 k-points) to 4.7 min (79 atoms, 8 k-points, spin-polarised) on 4 vCPUs, summing to 6.5 min.", "Together these used 3.1 vCPU-hours and 10 s of an H100.", "Its runs, timed or not, include those on the perfect crystal, but not any shared ones behind its element's energy."]}}